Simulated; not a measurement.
{"formula": "BaHoFe2O5", "space_group": "Pmma", "property": "Bader charges", "method": {"name": "r²SCAN+U (U = 2.5 eV on Fe), with Bader's analysis of the density", "program": "our DFT code", "known_error": "In our tests on ten compounds of lanthanides with 4f in the core, our DFT code's charge on the lanthanide was 0.03 to 0.08 e higher than VASP's, and no other element's differed by more."}, "notes": ["Sites are numbered by element in the order of the structure's list, and are given only where an element's atoms differ by 0.05 e or more.", "A Bader charge is not an oxidation state: in a salt it's usually smaller, and in an alloy it also counts how the atoms share the space.", "Our own script averages the atoms' charges, and gives any maximum of the density on a bond between two like atoms of a non-metal or metalloid to those atoms.", "The remaining notes are on the crystal's structure and ground state.", "Ho is calculated as trivalent, with its 4f electrons held in the core, so their moment and levels are left out. Its PAW file is pslibrary's, regenerated with an added f projector that was set by agreement with VASP.", "In our tests on oxides, the gap in r²SCAN with a U missed measured ones by 0.5 eV on average, and was about as often too wide as too narrow.", "r²SCAN+U can choose the wrong magnetic order, or give one to a crystal that really has none."], "caution": "The crystal's structure or ground state is in some doubt; see the notes after the results.", "values": {"mean_charges_e": {"Ba": 1.56, "Ho": 2.21, "Fe": 1.58, "O": -1.39}, "charges_of_unlike_sites_e": {"Fe1": 1.77, "Fe2": 1.38}, "mean_basin_volumes_Å3": {"Ba": 22.1, "Ho": 12.7, "Fe": 9.2, "O": 12.7}}, "structure": {"cell": {"a": 8.042, "b": 3.836, "c": 7.548}, "sites": [["Ba", "2a", 0, 0, 0], ["Ho", "2c", 0, 0, 0.5], ["Fe", "2f", 0.25, 0.5, 0.2561], ["Fe", "2f", 0.25, 0.5, 0.7299], ["O", "2e", 0.25, 0, 0.3159], ["O", "2e", 0.25, 0, 0.6758], ["O", "2f", 0.25, 0.5, 0.0052], ["O", "4j", 0.0125, 0.5, 0.3144]], "relaxed_in": "r²SCAN+U (U = 2.5 eV on Fe)", "starting_structure": "a measured one from the Crystallography Open Database"}, "ground_state": {"method": "r²SCAN+U", "program": "our DFT code", "energy_above_hull_meV_per_atom": 14, "magnetic_order_without_4f_moments": "antiferromagnetic"}, "notes_on_the_results": {"notes": ["The remaining notes are on the crystal's structure and ground state.", "The lowest calculated mixture of competing phases rests on the fitted energy of Fe, with which that metal's compounds are usually off by 0.1 eV for each of its atoms, and seldom by over 0.3. Alloys and other metal-rich compounds of Fe are left out in r²SCAN+U, and one of them might lower the mixture."]}, "run_times": {"this_property": ["Our DFT code, r²SCAN+U single point with Bader charges (36 atoms, 96 k-points, spin-polarised): 46 s on 16 vCPUs (AMD EPYC)."]}}